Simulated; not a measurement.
{"formula": "CrFe", "space_group": "Cmme", "property": "electric field gradients and quadrupole couplings", "method": {"name": "r²SCAN", "program": "dft", "known_error": "In our tests on 74 crystals, none a known magnet or with a U, 83 quadrupole couplings lay typically 10% from the measured ones, but small ones can be far off, and in four salts with nearly degenerate d orbitals Fe's Mössbauer splittings were mostly 1.6 to 3 times too large."}, "notes": ["The gradients are for atoms at rest. Vzz is the tensor's principal value of largest size. A coupling is the size of eQVzz/h, for the isotope's tabulated quadrupole moment Q (Stone, IAEA, INDC(NDS)-0833, 2021).", "The gradients are those of the magnetic state, whose order, uneven filling of the orbitals or slight distortion can give a site a gradient or an asymmetry that the structure's symmetry forbids. Where it makes a site's atoms differ, the largest is given. An NQR line leaves out the hyperfine field of that order, which would split it.", "The remaining notes are on the crystal's structure and ground state.", "r²SCAN puts the magnetic metals Cr, Fe and Co too low in energy beside many of their compounds, so one that has been made can seem unstable, most of all where that element is among its competing phases.", "r²SCAN can give a metal moments that are too large, or that the real one lacks, and can choose the wrong order."], "caution": "Some of these results are doubtful; see the notes after them.", "structure": {"cell": {"a": 2.864, "b": 3.963, "c": 8.035}, "sites": [["Cr", "4g", 0, 0.25, 0.1229], ["Fe", "4g", 0, 0.25, 0.6252]], "relaxed_in": "r²SCAN", "starting_structure": "a calculated one from the Alexandria database"}, "values": {"sites": {"Cr": {"Vzz_1e21_V_per_m2": 0.75, "asymmetry": 0.79, "Vzz_axis": "along b", "isotope": "53Cr", "quadrupole_coupling_size_MHz": 2.73, "highest_NQR_line_MHz": 1.5}, "Fe": {"Vzz_1e21_V_per_m2": 1.01, "asymmetry": 0.44}}}, "ground_state": {"method": "r²SCAN", "program": "dft", "energy_above_hull_meV_per_atom": 192, "magnetic_order": "antiferromagnetic", "kind_of_order_is_decided_in_this_method": false}, "notes_on_the_results": {"notes": ["By Löwdin's projections, Cr's d orbitals hold 5.24 electrons, and dxy + dx²−y² − (dxz + dyz)/2 − dz² is 0.00, with z along the axis of Vzz. These counts move charge from anions to cations, so they compare only between sites with like neighbours, and to about 0.03 electron. A positive imbalance makes Vzz more positive, but uneven p orbitals, which aren't counted, often outweigh it.", "At Fe, a coarser mesh of k-points may change the gradient by up to a quarter, or by 0.04 × 10²¹ V/m² where it is small.", "The remaining notes are on the crystal's structure and ground state.", "The magnetic order is undecided, since the lowest states are too close to rank with confidence."]}, "run_times": {"this_property": ["r²SCAN single point with electric field gradients, 2 runs (8 atoms, spin-polarised): 52 s (1,936 k-points) and 62 s (4,624 k-points) on 16 vCPUs (AMD EPYC).", "r²SCAN single point (8 atoms, 2,304 k-points, spin-polarised): 63 s on 16 vCPUs (AMD EPYC).", "Together these used 47 vCPU-minutes."]}}